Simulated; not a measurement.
{"formula": "AgIn3Sb2Te2", "space_group": "P-4m2", "property": "Seebeck coefficient against doping and temperature", "of": {"carriers": "electrons"}, "method": {"name": "Boltzmann equation at a constant relaxation time, on r²SCAN's bands with spin–orbit coupling and without rVV10", "program": "The DFT code and BoltzTraP2 26.3.1", "known_error": "In our tests on six undoped semimetals at 300 K, it had the wrong sign in four, and missed the measured coefficients by 9 to 177 μV/K. In later tests with the DFT code on ScAs and WSi₂, whose bands overlap by over 1 eV, it had the right signs, and missed their small coefficients by up to 7 μV/K. In our tests on 18 doped crystals with gaps under 1 eV in r²SCAN, it missed 76 measured coefficients by 24 μV/K in the median, and nine in ten by under 100. Our checks add no k-points between the lines that a note describes, so a value can occasionally be off by several times what they show, above all where many bands cross near an edge, as in a supercell."}, "notes": ["The undoped values hang on the gap, and the coefficient above all on the assumption that electrons and holes have the same relaxation time.", "Each mass is that of one parabolic band with as many electrons and the same conductivity or Seebeck coefficient. Those are of the electrons alone, and count the undoped crystal's own among them.", "The values without an axis are for grains of all orientations side by side.", "While one sign of carrier conducts, the coefficient depends on how the relaxation time changes with energy, and not on its length. The second set of values has scattering in proportion to the density of states, which in doped crystals missed measurements by more, nearly always falling short, and sometimes had the wrong sign.", "Doping only moves the Fermi level in the static crystal's bands, which is crude at 10²¹ per cm³. Phonon drag and polarons are left out, and whether the crystal can be so doped or so heated isn't calculated.", "The remaining notes are on the crystal's structure and ground state.", "r²SCAN+rVV10 puts Cu's and Ag's filled d levels too high, so such a compound's gap is typically 0.6 to 1.1 eV too narrow, and can close."], "caution": "Some of these results are doubtful; see the notes after them.", "structure": {"cell": {"a": 4.579, "c": 13.006}, "sites": [["Ag", "1a", 0, 0, 0], ["In", "1d", 0, 0, 0.5], ["In", "2f", 0.5, 0.5, 0.2484], ["Sb", "2g", 0, 0.5, 0.3739], ["Te", "2g", 0, 0.5, 0.88]], "relaxed_in": "r²SCAN+rVV10", "starting_structure": "a calculated one, made by putting other elements into a structure from the Materials Project or the Crystallography Open Database and relaxing it with the learned potential PET-OMat"}, "values": {"net_doping_per_cm3": [1e+18, 1e+19, 1e+20, 1e+21], "seebeck_coefficient_microvolt_per_K": {"300 K": [-87, -44, null, null], "600 K": [-86, -101, null, null], "900 K": [-96, -138, -133, null]}, "seebeck_coefficient_with_scattering_by_density_of_states_microvolt_per_K": {"300 K": [-23, 5, null, null], "600 K": [-34, 7, null, null], "900 K": [-30, -7, 37, null]}, "seebeck_coefficient_by_axis_microvolt_per_K": {"a": {"300 K": [-84, -43, null, null], "600 K": [-84, -101, null, null], "900 K": [-91, -138, -139, null]}, "c": {"300 K": [-92, -45, null, null], "600 K": [-91, -102, null, null], "900 K": [-107, -138, -119, null]}}, "conductivity_over_relaxation_time_1e18_per_ohm_m_s": {"300 K": [0.61, 2.8, null, null], "600 K": [1.1, 2.6, null, null], "900 K": [2.0, 2.8, 13, null]}, "conductivity_over_relaxation_time_by_axis_1e18_per_ohm_m_s": {"a": {"300 K": [0.65, 2.9, null, null], "600 K": [1.1, 2.7, null, null], "900 K": [2.1, 3.0, 14, null]}, "c": {"300 K": [0.52, 2.7, null, null], "600 K": [0.99, 2.5, null, null], "900 K": [1.9, 2.6, 11, null]}}, "undoped_seebeck_coefficient_microvolt_per_K": {"300 K": -78, "600 K": -72, "900 K": -88}, "undoped_seebeck_coefficient_with_scattering_by_density_of_states_microvolt_per_K": {"300 K": -63, "600 K": -42, "900 K": -32}, "undoped_seebeck_coefficient_by_axis_microvolt_per_K": {"a": {"300 K": null, "600 K": -69, "900 K": -83}, "c": {"300 K": -69, "600 K": -77, "900 K": -101}}, "undoped_conductivity_over_relaxation_time_1e18_per_ohm_m_s": {"300 K": 0.33, "600 K": 0.99, "900 K": 2.0}, "undoped_conductivity_over_relaxation_time_by_axis_1e18_per_ohm_m_s": {"a": {"300 K": 0.35, "600 K": 1.0, "900 K": 2.1}, "c": {"300 K": 0.28, "600 K": 0.9, "900 K": 1.8}}, "undoped_carriers_of_each_sign_per_cm3": {"300 K": 4.4e+17, "600 K": 2.2e+18, "900 K": 6.7e+18}, "fermi_level_above_the_conduction_band_bottom_eV": {"300 K": [0.1, 0.29, null, null], "600 K": [0.13, 0.26, null, null], "900 K": [0.17, 0.23, 0.48, null]}, "conductivity_mass_in_electron_masses": {"300 K": [0.05, 0.1, null, null], "600 K": [0.075, 0.11, null, null], "900 K": [0.12, 0.13, 0.22, null]}, "seebeck_mass_in_electron_masses": {"300 K": [0.035, 0.068, null, null], "600 K": [0.052, 0.088, null, null], "900 K": [0.1, 0.13, 0.37, null]}, "highest_power_factor_over_relaxation_time_1e10_W_per_m_K2_s": {"300 K": 2.8, "600 K": 11, "900 K": 24}, "doping_at_that_power_factor_per_cm3": {"300 K": 7e+19, "600 K": 9e+19, "900 K": 1e+20}, "seebeck_coefficient_at_that_power_factor_microvolt_per_K": {"300 K": -52, "600 K": -95, "900 K": -131}, "with_a_coefficient_of_at_least_100_microvolt_per_K": {"highest_power_factor_over_relaxation_time_1e10_W_per_m_K2_s": {"600 K": 9.1}, "doping_at_that_power_factor_per_cm3": {"600 K": 6e+19}, "seebeck_coefficient_at_that_power_factor_microvolt_per_K": {"600 K": -100}}, "gap_of_these_bands_eV": 0.01}, "ground_state": {"method": "r²SCAN+rVV10", "program": "dft", "energy_above_hull_meV_per_atom": 12, "magnetic_order": "none"}, "notes_on_the_results": {"notes": ["The undoped crystal's own electrons and holes change the coefficient by 10 μV/K or more up to 10¹⁸ per cm³ at 600 K and up to 10¹⁹ at 900 K, and the second set's often at heavier doping and lower temperature too. Those values hang on the gap, and on giving electrons and holes the same relaxation time. r²SCAN usually makes a gap too narrow. HSE06 gives these bands a gap of 0.27 eV.", "The bands have a gap of 0.01 eV, against a gap of 0.12 eV without spin–orbit coupling. A narrow gap or an overlap can change much with the method, and these results with it.", "The sums count the calculated bands' states within 1.2 eV of the band edges, with BoltzTraP2's limit on the Fermi function's argument (fd._FD_XMAX) set to 60. For the second set, our script finds the mean squared velocity at each energy in bins of 0.005 meV, on up to eight randomly shifted k-meshes.", "BoltzTraP2 interpolated the bands from 442 k-points that symmetry leaves distinct, and misses further points near the edges by about 5 meV. The crystal's lattice planes lie up to 13.0 Å apart, so each k-point near a band edge was put on a line of 16 across the zone, at right angles to those planes. As a check, the sums were repeated with lines of half as many, and with a Fourier series that is smoother from one line to the next, and on a coarser mesh of the interpolated bands, each time with other random shifts. That changes the given tables of Seebeck coefficients and conductivities by 4% or less, with a coefficient's size taken as at least 86 μV/K and at most 500. Any that it changes by over 5%, or doesn't give, is null, as is an axis's coefficient wherever its conductivity is. So is any mass or power factor that rests on one, or itself changes by over 10%, or whose best doping isn't settled.", "A Seebeck coefficient is also null where the Fermi level would lie over 0.5 eV beyond the gap, which wasn't calculated.", "The highest power factor is sought among the dopings of 10¹⁷ to 10²¹ per cm³ that give the coefficient the carriers' own sign, and leave the Fermi level within 0.5 eV of the gap. At 300, 600 and 900 K it is still rising at one of those limits. At 300 and 600 K its coefficient is under 100 μV/K in size, so the carriers' own conduction of heat would leave a poor thermoelectric."]}, "run_times": {"this_property": ["r²SCAN single point, 2 runs (8 atoms): 15 s (32 k-points) and 16 s (128 k-points) on 4 vCPUs.", "r²SCAN single point with band energies, 3 runs (8 atoms, 100 k-points): from 12 s (bands at 3 k-points) to 28 s (bands at 66 k-points) on 4 vCPUs (AMD EPYC), summing to 53 s.", "r²SCAN+SOC single point with band energies, 4 runs (8 atoms, 100 k-points): from 18 s (bands at 12 k-points) to 40 s (bands at 67 k-points) on 16 vCPUs (AMD EPYC), summing to 1.9 min.", "r²SCAN+SOC single point with band energies, 2 runs (8 atoms, 100 k-points): 6.3 min (bands at 155 k-points) and 19 min (bands at 154 k-points) on 4 vCPUs (Intel Xeon).", "BoltzTraP2, band interpolation and Boltzmann transport, 4 runs (8 atoms, 12 bands): from 17 s to 35 s (both of those: 442 irreducible k-points) on 4 vCPUs (AMD EPYC), summing to 90 s.", "Together these used 2.4 vCPU-hours."]}}